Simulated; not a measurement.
{"what": "One Xe atom of 14.3 eV hits bare Pt(111), at 45° from the normal, as an ion from a plasma would", "aimed_at": "point 12 of an evenly scattered sequence, travelling at 215° from the x axis", "series": "Other records change one of the energy, the projectile, the angle, the aim and the surface.", "method": "Born–Oppenheimer dynamics on r²SCAN forces from plane-wave PAW DFT in VASP, at a cutoff of 400 eV, with the PAW files Pt and Xe_GW, the Γ point, Gaussian smearing of 0.2 eV and no dipole correction. Our script moved the atoms by velocity Verlet, with a varying time step. The slab was relaxed in r²SCAN, to forces of 0.02 eV/Å, and starts at rest, with no thermal or zero-point motion. The Xe arrives as a neutral atom with 14.3 eV far from the surface, and stands for an ion that has been neutralised on its way in. The atoms at the slab's back are on weak springs, with friction and a mass of at least 16 daltons, so that they take up the shock as a deep solid would. Atoms over 5.5 Å to the side of the first contact have a weaker friction, which takes up what would have spread sideways, unless the projectile has touched them or they're off their sites. Spin-polarised states are tried as atoms come loose, but only for H and for those with two or more unpaired electrons when free, and not always for fast ones, which can be taken out from 1 Å beyond a bond's length. If a trial's state is lower, and the atom or group that gains the moment is loose, that gets the difference back as motion, having been pulled back by too high a state. Otherwise the difference is lost. Whatever comes clear of the slab is taken out of the cell, and its energy is corrected for the rest of its way by calculating it and the slab apart. The run ends 60 fs after the last atom had 1 eV or was on its way out, or at a limit of time or steps. It goes on for up to 510 fs after the hardest collision while a halogen, or a projectile heavier than He, is driven in and most of the energy is potential, since it may then rebound. If a bond has changed, an atom other than H is over 2 Å from its place, or the slab has gained or lost an atom, it's then relaxed with its back held, which is a sudden quench.", "surface": "The slab was cut from the bulk crystal, with 5 atomic layers. The lowest 2 are held at the bulk's places. For this impact it was repeated sideways, to 2.33 times the area. The cell is Pt₁₄₀, over 187 Å², and 9.0 Å thick. Here only 28 atoms count as its back, and the rest are free.", "known_errors": "This is one trajectory, and no yield or mean. The first collision changes smoothly with the aim and the energy, but what leaves and what damage stays can change wholly with a shift of a few tenths of an Å, as a real surface's vibrations would bring. The surface is undamaged, where one under a plasma is soon disordered. The electrons stay in their ground state, so an ion's neutralisation energy and any heating of the electrons are left out. The usual cells' sizes and frictions were tested with the learned potential NEP89 and a ZBL repulsion, on 780 impacts of Ar at 25 to 75 eV on 13 surfaces, against cells of about 800 to 1,500 atoms, which for the amorphous ones were wider but no deeper. The projectile's fate was the same in 97%, and the energy that it kept differed by a mean 0.4% of the impact's. Where either cell lost an atom off its top, both lost as many in about 70%. The counts of broken bonds differed by 28% of their mean. In r²SCAN this method passed our check against measured scattering and trapping of noble gases on Pt and W, which doesn't test damage or sputtering. For Xe of 4 to 14 eV on Pt(111), the 89 of 96 trajectories that left at the measured angles lost a mean 47% of their energy, against 53% measured at 800 K (Rettner, Barker and Bethune, Phys. Rev. Lett. 67, 2183 (1991), read off a later replot). Their mean error was 11% of the loss, and 34% of its larger changes, of which 94% had the right sign. That met the mark that we had set beforehand. Of He atoms of 8, 15 and 25 eV on W(100), in a narrower cell of 64 atoms with the c(2×2) reconstruction, 0 of 32, 4 of 32, 9 of 32 weren't reflected, which a thin slab and a short run overstate, against 1%, 6%, 20% measured (van Gorkum and Kornelsen, Radiat. Eff. 52, 25 (1980)). That met the mark that we had set beforehand.", "depths": "Depths count down from the host's top, which is the highest atom of its own elements in the slab at rest, outside any loose molecule, and are negative above that. Bonds are judged by distance.", "first_atoms_near_the_line_of_flight_in_r²SCAN": [{"atom": "Pt", "depth_Å": 0.0, "off_the_line_by_Å": 1.37, "bonded_to": "9 Pt", "its_shortest_bond_Å": 2.77, "Bader_charge_e": -0.05}, {"atom": "Pt", "depth_Å": 0.0, "off_the_line_by_Å": 0.74, "bonded_to": "9 Pt", "its_shortest_bond_Å": 2.77, "Bader_charge_e": -0.05}, {"atom": "Pt", "depth_Å": 2.33, "off_the_line_by_Å": 1.69, "bonded_to": "12 Pt", "its_shortest_bond_Å": 2.77, "Bader_charge_e": 0.04}, {"atom": "Pt", "depth_Å": 2.33, "off_the_line_by_Å": 0.96, "bonded_to": "12 Pt", "its_shortest_bond_Å": 2.77, "Bader_charge_e": 0.04}], "outcome_in_r²SCAN": "The Xe is reflected, and keeps 8.66 eV (60.6% of its energy). Nothing else leaves within 355 fs. No bond is left broken or new.", "the_trajectory_in_r²SCAN": {"fs": 355, "steps": 98, "the_projectile's_greatest_depth_Å": -1.8, "its_closest_approaches_Å": {"Pt": 2.02}, "what_came_clear": [{"what": "Xe", "through": "the top", "clear_after_fs": 297, "kinetic_energy_far_away_eV": 8.66, "degrees_from_the_normal": 63, "turned_by_degrees": 73, "cost_of_the_rest_of_its_way_when_taken_out_eV": 0.04}], "greatest_kinetic_energy_of_one_of_the_slab's_atoms_eV": {"Pt": {"in_the_trajectory": 3.64, "from_a_head-on_collision_of_two_free_atoms": 13.75}}, "where_the_energy_is_at_the_end_eV": {"the_motion_of_all_that_left": 8.66, "the_motion_of_all_that_stayed": 2.64, "potential_energy": 1.71, "taken_up_by_friction": 1.27, "lost_by_the_total's_error": 0.01}, "some_steps": {"columns": ["fs", "the projectile's depth, Å", "its kinetic energy, eV", "its nearest atom, Å", "the slab's kinetic energy, eV", "the potential energy, eV"], "rows": [[1.3, -4.37, 14.36, "Pt 4.44", 0.0, -0.06], [16.5, -3.87, 14.39, "Pt 4.00", 0.0, -0.1], [30.6, -3.41, 14.41, "Pt 3.68", 0.0, -0.11], [44.8, -2.95, 14.31, "Pt 3.22", 0.0, -0.01], [59.0, -2.49, 13.92, "Pt 2.65", 0.0, 0.37], [73.7, -2.06, 11.43, "Pt 2.15", 0.13, 2.73], [83.8, -1.86, 8.01, "Pt 2.02", 1.22, 5.1], [91.5, -1.8, 7.41, "Pt 2.10", 2.89, 3.97], [147.8, -2.28, 8.54, "Pt 2.58", 2.81, 2.92], [202.4, -3.14, 8.76, "Pt 3.47", 2.29, 3.12], [238.6, -3.74, 8.76, "Pt 3.96", 1.96, 3.35], [293.0, -4.65, 8.7, "Pt 4.72", 2.22, 2.72], [337.4, null, null, null, 2.63, 1.89]]}}, "the_hardest_collision": {"about": "The step with the greatest force on the projectile, before anything had left. Its potential energy counts from the slab at rest and the projectile far away, and is a single point in each method on r²SCAN's structures. ", "fs": 83.8, "depth_Å": -1.86, "nearest_atom": "Pt", "distance_Å": 2.02, "r²SCAN_force_eV_per_Å": 21.4, "the_projectile's_kinetic_energy_eV": 8.01, "potential_energy_eV": {"r²SCAN": 5.1, "r²SCAN+rVV10": 4.78, "PBEsol": 4.54, "RPBE": 5.96}, "the_methods'_spread": "1.42 eV, which is 10% of the impact's energy"}, "starting_structure": {"about": "36 atoms at and beneath the first contact, relaxed in r²SCAN. All places are in Cartesian Å, with x and y from the aim, and z from the host's top. The line of flight crosses x = y = 0 at z = 2.00.", "cell": [[14.422, 2.776, 0.0], [-9.615, 11.102, 0.0], [0.0, 0.0, 23.0]], "atoms": ["Pt 0.13 -0.55 0.00", "Pt 2.53 -1.93 0.00", "Pt -2.28 0.84 0.00", "Pt 2.53 3.62 0.00", "Pt 0.13 -3.32 0.00", "Pt -2.28 3.62 0.00", "Pt 4.93 2.23 0.00", "Pt 2.53 -4.71 0.00", "Pt -4.68 2.23 0.00", "Pt 2.53 0.84 0.00", "Pt 0.13 2.23 0.00", "Pt -2.28 -1.93 0.00", "Pt 4.93 -0.55 0.00", "Pt 0.13 5.01 0.00", "Pt -4.68 -0.55 0.00", "Pt 4.93 -3.32 0.00", "Pt 1.73 -0.54 -2.33", "Pt -0.67 0.85 -2.33", "Pt 1.73 2.23 -2.33", "Pt -0.67 -1.93 -2.33", "Pt 4.14 0.85 -2.33", "Pt -0.67 3.62 -2.33", "Pt 1.73 -3.32 -2.33", "Pt -3.08 -0.54 -2.33", "Pt 4.13 -1.93 -2.33", "Pt -3.08 2.23 -2.33", "Pt 4.13 3.62 -2.33", "Pt 1.73 5.01 -2.33", "Pt -0.67 -4.71 -2.33", "Pt 0.93 0.85 -4.62", "Pt 0.93 -1.93 -4.62", "Pt -1.47 -0.54 -4.62", "Pt 3.33 -0.54 -4.62", "Pt -1.48 2.23 -4.62", "Pt 3.33 2.24 -4.62", "Pt 0.93 3.62 -4.62"]}, "run_times": ["r²SCAN relaxation in VASP (140 atoms): 4,048 s on 32 vCPUs (AMD EPYC).", "single points of a free atom or molecule in VASP, in several spin states (r²SCAN) (1 atoms): 139 s on 16 vCPUs (AMD EPYC).", "a leg of a r²SCAN trajectory in VASP, 2 runs (141 atoms): 1,986 to 12,186 s each on 32 vCPUs (AMD EPYC).", "single points in VASP (r²SCAN, r²SCAN+rVV10, PBEsol, RPBE), 2 runs (140 to 141 atoms): 1,139 to 1,159 s each on 32 vCPUs (AMD EPYC, Intel Xeon).", "single points of a free atom or molecule in VASP, in several spin states (r²SCAN, r²SCAN+rVV10, PBEsol, RPBE) (1 atoms): 111 s on 16 vCPUs (AMD EPYC).", "r²SCAN single point in VASP, with Bader's charges by critic2 (140 atoms): 1,088 s on 32 vCPUs (Intel Xeon)."]}